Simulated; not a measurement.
{"formula": "Bi3In5S12", "space_group": "C2/m", "property": "point defect", "of": {"defect": "Sn on In's site", "site": ["In", "4i", 0.4022, 0, 0.0059]}, "method": {"name": "HSE06 supercell at one k-point, with the atoms held where r²SCAN left them after a search in PBEsol, and corrected for its size", "program": "VASP 6.6.1, with our DFT code for the band gap and the permittivities, and pydefect 0.10.1 for the correction"}, "notes": ["Only the nearest neighbours are listed, so longer bonds may be left out.", "The remaining notes are on the crystal's structure and ground state.", "With spin–orbit coupling a gap in r²SCAN is usually too narrow, so it needn't be nearer the real one than the gap without."], "caution": "The crystal's structure or ground state is in some doubt; see the notes after the results.", "structure": {"cell": {"a": 33.423, "b": 3.892, "c": 14.464, "beta": 90.36}, "sites": [["Bi", "4i", 0.1344, 0, 0.4855], ["Bi", "4i", 0.3228, 0, 0.7699], ["Bi", "4i", 0.447, 0, 0.2902], ["In", "2a", 0, 0, 0], ["In", "2c", 0, 0, 0.5], ["In", "4i", 0.0698, 0, 0.22], ["In", "4i", 0.2179, 0, 0.9161], ["In", "4i", 0.3264, 0, 0.2799], ["In", "4i", 0.4022, 0, 0.0059], ["S", "4i", 0.0057, 0, 0.3187], ["S", "4i", 0.0621, 0, 0.9013], ["S", "4i", 0.1144, 0, 0.6816], ["S", "4i", 0.1251, 0, 0.1028], ["S", "4i", 0.193, 0, 0.3482], ["S", "4i", 0.2217, 0, 0.7372], ["S", "4i", 0.2277, 0, 0.0902], ["S", "4i", 0.3185, 0, 0.4591], ["S", "4i", 0.3376, 0, 0.1016], ["S", "4i", 0.397, 0, 0.6897], ["S", "4i", 0.4472, 0, 0.4729], ["S", "4i", 0.4661, 0, 0.8947]], "relaxed_in": "r²SCAN", "starting_structure": "a calculated one from the Materials Project"}, "values": {"host_band_gap_eV": 2.09, "stable_charges": [1, -1], "transition_levels": [{"charges": "+1/-1", "above_valence_band_eV": 1.58, "below_conduction_band_eV": 0.5}]}, "ground_state": {"method": "r²SCAN", "program": "our DFT code", "energy_above_hull_meV_per_atom": 10, "magnetic_order": "none"}, "notes_on_the_results": {"notes": ["Charges from +1 to −1 were calculated, in a supercell of 120 atoms whose images lie 11.7 Å apart. There, at one mean-value k-point, away from Γ, VASP relaxed 13 defect structures with PBEsol, and then, with r²SCAN, the best at each charge that the defect held. A relaxation stops, often at its first step in the second functional, once it is predicted to gain under 4 meV more in the first or 8 meV in the second, and that gain is counted. One that runs out of steps may have up to 50 meV left. The size correction (after Kumagai and Oba) uses a static permittivity of 28 to 62 by axis. Of three sites it is on the one that is lowest at a charge of +1, by 0.11 and 0.21 eV in PBEsol. Its other charges were started only there, and on another site its levels may differ. Of the six sites that In has, only three were calculated.", "VASP then ran HSE06 on four of the defect's structures and on the perfect cell, with the atoms held. Those are the states that were stable in r²SCAN or might become so, and the hybrid hasn't tested any other charge. The valence-band top is the perfect cell's highest level, moved by r²SCAN's step from its k-point to the true top, and the gap of 2.1 eV is HSE06's by our DFT code. These values leave out spin–orbit coupling, which narrows the ground state's gap by 0.12 eV.", "As the Fermi level rises through the gap, the defect's charge goes from +1 to −1. (+1/−1) lies 1.58 eV above the valence-band top and 0.50 eV below the conduction-band bottom. It takes more than one electron at once (negative U), and there the charge 0 lies 0.14 eV higher.", "Counting from the valence-band top, the study from r²SCAN's energies, in the same gap, has (+1/0) at 1.59 eV; (0/−1) at 1.61 eV. That study's energy at a charge of 0 isn't plain r²SCAN's, whose self-interaction tends to spread a carrier. The trapped electron's energy is taken from its orbital, as calculated in the same structure without that carrier. Not all of that study's levels are settled.", "At a charge of +1, it has 6 S at 2.53 to 2.62 Å, where In had 6 S at 2.57 to 2.68 Å. At a charge of −1, it has 6 S at 2.66 to 3.02 Å, where In had 6 S at 2.57 to 2.68 Å.", "With self-interaction taken out, the study in r²SCAN traps an electron 0.50 eV from the conduction-band bottom, at a charge of 0. Methods can differ by half an eV or more on such a carrier, even on one structure.", "The remaining notes are on the crystal's structure and ground state.", "The ground state's band edges weren't searched for again with spin–orbit coupling, so its gap with that may be too wide.", "Spin–orbit coupling narrows the gap in r²SCAN little, if at all. In our tests on such compounds of Pb, Bi or Po, that gap was typically 20 to 30% narrower than HSE06's, which may itself be too wide."], "on_the_method": {"known_error": "Twenty donors' levels were 0.13 eV from measured ones on average, but the eight deeper than 0.1 eV were 0.3 off and the worst 1.2."}}, "run_times": {"this_property": ["Our DFT code, r²SCAN single point (40 atoms, 20 k-points): 7 s on 16 vCPUs (AMD EPYC).", "Our DFT code, HSE06 single point with band energies (40 atoms, 10 k-points, bands at 4 k-points): 4.7 min on 32 vCPUs (AMD EPYC).", "Our DFT code, r²SCAN single point with band energies (40 atoms, 40 k-points, bands at 4 k-points): 12 s on 16 vCPUs (AMD EPYC).", "Our DFT code, r²SCAN DFPT Γ-point phonons, permittivity and Born charges with their ground state (40 atoms, 40 k-points, further k-points of its own for the field's response): 10 min on 16 vCPUs (AMD EPYC).", "Our DFT code, r²SCAN DFPT Γ-point phonons with their ground state (40 atoms, 96 k-points): 39 min on 16 vCPUs (AMD EPYC).", "pydefect, finite-size charge corrections, 20 runs: 2 to 11 s each on 4 vCPUs, summing to 69 s.", "Its runs, timed or not, include those on the perfect crystal, and the semilocal search for the defect's structures."]}}